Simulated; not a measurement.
{"material": "amorphous SiO₂/largely crystalline HfO₂ with an oxide layer of 75% Ca and 25% Sr", "family": "dipole layers between amorphous silica and largely crystalline hafnia", "design": {"dopant": "Sr", "codopant": "Ca", "share": 75}, "added_cations_1e14_per_cm2": {"Ca": 5.44, "Sr": 1.81}, "method": "Learned potentials made this structure. NEP89 quenched the two films, and PET-MAD relaxed them, and then, with every mass set to 25 u, melted the middle of the stack at 5000 K, held it at 3200 K for 4.5 ps, cooled it to 1400 K in 9 ps and then to 100 K, and relaxed it. r²SCAN at 500 eV (PAW, Γ point, dipole correction) then relaxed it for up to 12 steps, towards 0.12 eV/Å. Atoms tagged 0 stayed where the potentials put them, and those tagged 2 moved as one body. The undoped stacks' and crystalline oxides' values were calculated beforehand in the DFT code, with the same PAW files. A threshold shift is the vacuum step of a blank, which is the same stack with a layer of HfO₂, less this stack's.", "check_against_measurements": "This method missed its check: for six elements, differences between mean shifts were 0.32 V off, where 0.25 was allowed and predicting no change gives 0.44. That supports a large change's direction, and not its size. The other quantities are unchecked. No measured shift was compared for Ca. Measured with Sr alone, in other stacks: the most negative of five caps of unknown dose (Kirsch et al., Applied Physics Letters, 2008), whose shifts were 0.25 to 0.6 V in size (Sivasubramani et al., VLSI Symposium 2007).", "limits": "There is no silicon channel, gate metal or fixed charge, and the layer was put at the interface by hand. The potentials have no explicit long-range electrostatics. PET-MAD's energies favour large dipoles more than r²SCAN's do, so it probably exaggerates differences between layers. The slab's free faces can set its gap. The melt's height is fixed by an assumed volume for each oxide, which the added thickness mostly repeats.", "note": "This is one small glass. Its step scatters from glass to glass by 0.6 to 1.2 V, depending on the layer, so only the mean of many is a prediction. A state's shares are as the DFT code divides it among the atoms, and another division would give other shares.", "zero_of_the_shifts": "The blank only adds HfO₂ to HfO₂, which should shift nothing, yet its vacuum step lies 0.26 ± 0.05 V from that of the stack with no layer, for an unknown cause. So the zero of these shifts is unsure by about that much, and those from the blank were mostly more negative than the measured ones.", "threshold_shift_of_all_cells_V": {"mean": -0.994, "standard_error": 0.088, "cells": 128, "mean_from_the_stack_with_no_layer": -0.729}, "r2SCAN": {"vacuum_step_hafnia_less_silica_eV": -0.956, "slab_gap_eV": 4.217, "highest_filled_state_shares": {"Si": 0.03, "O": 0.95, "Hf": 0.0, "Ca": 0.02, "Sr": 0.0}, "lowest_empty_state_shares": {"Si": 0.01, "O": 0.44, "Hf": 0.52, "Ca": 0.02, "Sr": 0.0}, "threshold_shift_V": -0.877, "largest_force_left_eV_per_angstrom": 0.089, "dopants": {"Ca": {"effective_coordination_number": 4.93, "oxygen_bond_angstrom": 2.322, "share_of_its_oxygens_on_Si": 0.64, "share_of_its_oxygens_on_Hf": 0.54}, "Sr": {"effective_coordination_number": 6.55, "oxygen_bond_angstrom": 2.58, "share_of_its_oxygens_on_Si": 0.64, "share_of_its_oxygens_on_Hf": 0.36}}, "Si_O_Si_bridges": 40, "oxygens_on_one_Si": 16, "O_O_bonds": 0}, "structure_from_the_learned_potentials": {"cell_angstrom": [10.5, 10.5, 29.0], "elements": "Si O O O O Si O Si O O O O O O O O Si O O O O Si Si O Si Si Si Si O O O O O O O O O Si O O O Si Si O O O Si O Si Si Si Si O O Si O O O O O O O Si Si O O Si Si O Si O O Hf O O O Hf O O Hf O Hf Hf Hf O O O Hf Hf Hf O O O O O O O O O O O Hf O Hf Hf O O O Hf Hf O Hf O Hf O O O O O Hf Hf O O O O O Hf O O O O Hf Hf O Hf O O O O O O O Hf Hf Ca Ca O Ca Sr O Ca Ca O O O O O Sr O Ca", "tags": "1111100110011010000000000111011101111111110010011001101101101011000000012121111111212112121212121221222211211111112122222122211122122111222212221111111111111111", "positions_angstrom": [[1.409, 9.547, 11.432], [5.049, 4.341, 11.402], [0.084, 10.086, 12.172], [1.335, 7.93, 11.353], [4.213, 0.207, 10.442], [8.188, 0.898, 6.902], [1.486, 5.811, 5.253], [3.905, 0.614, 11.954], [9.833, 5.882, 11.292], [5.612, 6.841, 7.25], [10.018, 4.666, 8.512], [9.234, 6.214, 13.867], [1.749, 6.95, 15.519], [2.063, 1.444, 7.873], [8.712, 9.071, 10.538], [3.98, 1.221, 5.924], [5.26, 0.381, 6.495], [0.76, 6.857, 7.568], [5.217, 0.581, 8.096], [10.128, 4.132, 6.006], [8.543, 2.496, 7.229], [6.962, 6.324, 8.048], [1.515, 7.2, 6.162], [6.756, 0.891, 6.09], [4.861, 9.972, 9.204], [0.939, 6.311, 11.326], [8.831, 5.486, 12.535], [1.35, 8.404, 16.049], [9.312, 0.175, 5.928], [3.558, 2.177, 12.086], [5.133, 6.972, 11.602], [1.597, 5.656, 12.593], [3.102, 7.544, 6.376], [6.457, 8.973, 16.927], [8.351, 0.968, 11.581], [2.716, 10.07, 12.389], [6.271, 9.384, 9.836], [8.829, 2.822, 14.096], [1.635, 10.237, 9.996], [10.426, 1.662, 9.379], [6.423, 5.644, 9.468], [6.085, 1.421, 13.912], [1.259, 4.335, 5.967], [4.125, 8.691, 8.511], [1.484, 5.755, 9.871], [7.865, 5.227, 7.183], [2.407, 1.551, 6.243], [8.554, 3.913, 15.286], [7.793, 4.625, 16.52], [0.943, 5.465, 8.39], [9.067, 4.085, 7.262], [7.795, 9.158, 9.217], [8.212, 9.222, 13.108], [0.387, 9.993, 7.792], [8.965, 10.042, 11.914], [7.673, 1.64, 14.142], [1.448, 0.438, 5.547], [7.325, 5.682, 11.942], [5.602, 2.912, 13.528], [7.754, 7.709, 8.481], [8.881, 3.79, 12.723], [8.077, 10.421, 8.247], [5.938, 5.695, 11.065], [4.354, 3.52, 12.629], [0.643, 8.482, 5.61], [5.111, 9.277, 6.171], [0.287, 9.986, 6.169], [4.492, 8.036, 7.054], [2.027, 2.975, 5.509], [0.948, 0.635, 8.794], [1.867, 4.512, 7.47], [8.673, 4.338, 17.895], [8.496, 9.69, 22.208], [8.707, 2.676, 20.067], [4.615, 9.684, 23.694], [3.5, 2.566, 19.991], [10.226, 0.973, 19.636], [8.75, 9.755, 20.128], [0.124, 9.173, 15.385], [2.262, 9.755, 18.454], [2.326, 2.622, 16.146], [10.041, 7.862, 19.557], [0.661, 0.929, 23.305], [5.583, 6.976, 16.667], [7.38, 0.942, 21.925], [6.008, 2.874, 19.689], [1.152, 0.905, 18.014], [5.912, 0.936, 23.319], [4.71, 9.884, 16.333], [3.253, 6.174, 22.214], [6.065, 9.513, 19.699], [1.806, 9.676, 23.733], [4.322, 5.782, 15.934], [4.615, 6.178, 23.696], [8.804, 6.208, 20.108], [1.807, 6.174, 23.733], [2.556, 9.606, 16.143], [7.06, 6.19, 23.747], [1.81, 2.675, 23.732], [3.525, 9.646, 20.082], [4.665, 4.434, 21.731], [0.663, 7.927, 23.31], [4.661, 0.932, 21.733], [0.662, 4.427, 23.309], [4.756, 4.51, 19.588], [4.021, 8.221, 17.855], [4.618, 2.686, 23.688], [0.76, 6.264, 19.518], [2.105, 2.826, 18.141], [10.115, 4.612, 19.486], [3.6, 6.2, 20.102], [4.923, 0.963, 19.602], [3.668, 4.19, 18.016], [4.858, 7.889, 19.682], [9.908, 0.941, 21.721], [6.528, 3.66, 16.909], [9.912, 7.935, 21.726], [4.665, 7.926, 21.736], [9.865, 9.69, 23.679], [5.912, 4.436, 23.321], [8.498, 6.19, 22.214], [10.295, 2.28, 14.336], [7.383, 7.938, 21.928], [7.061, 2.688, 23.741], [7.058, 9.688, 23.738], [0.766, 9.651, 19.825], [7.539, 2.558, 18.425], [8.894, 8.265, 17.961], [2.134, 0.927, 21.917], [9.866, 6.185, 23.687], [6.348, 0.945, 18.091], [8.496, 2.691, 22.21], [3.251, 9.678, 22.216], [5.341, 0.963, 15.271], [7.662, 9.774, 18.4], [1.154, 8.198, 17.704], [9.91, 4.438, 21.725], [2.138, 7.925, 21.924], [7.383, 4.443, 21.93], [2.134, 4.426, 21.919], [0.696, 2.772, 19.734], [9.868, 2.686, 23.681], [5.914, 7.934, 23.323], [3.251, 2.678, 22.211], [8.745, 8.015, 15.047], [2.337, 6.149, 17.801], [4.915, 8.333, 15.086], [6.296, 8.767, 12.133], [3.49, 6.76, 13.688], [8.879, 0.968, 18.066], [9.119, 2.718, 10.59], [4.414, 3.526, 15.806], [5.358, 0.379, 12.78], [5.725, 6.269, 18.699], [3.517, 4.286, 13.728], [0.897, 4.366, 17.77], [3.817, 0.599, 17.939], [1.056, 4.513, 14.707], [7.383, 6.149, 16.178], [0.96, 0.874, 15.561]]}, "structure_after_r2SCAN": {"cell_angstrom": [10.5, 10.5, 29.0], "elements": "Si O O O O Si O Si O O O O O O O O Si O O O O Si Si O Si Si Si Si O O O O O O O O O Si O O O Si Si O O O Si O Si Si Si Si O O Si O O O O O O O Si Si O O Si Si O Si O O Hf O O O Hf O O Hf O Hf Hf Hf O O O Hf Hf Hf O O O O O O O O O O O Hf O Hf Hf O O O Hf Hf O Hf O Hf O O O O O Hf Hf O O O O O Hf O O O O Hf Hf O Hf O O O O O O O Hf Hf Ca Ca O Ca Sr O Ca Ca O O O O O Sr O Ca", "tags": "1111100110011010000000000111011101111111110010011001101101101011000000012121111111212112121212121221222211211111112122222122211122122111222212221111111111111111", "positions_angstrom": [[1.351, 9.609, 11.456], [5.028, 4.414, 11.229], [0.022, 10.148, 12.178], [1.336, 7.984, 11.416], [4.107, 0.188, 10.38], [8.188, 0.898, 6.902], [1.486, 5.811, 5.253], [3.858, 0.678, 11.865], [9.702, 6.094, 11.144], [5.612, 6.841, 7.25], [10.018, 4.666, 8.512], [9.206, 6.325, 13.734], [1.707, 7.028, 15.25], [2.063, 1.444, 7.873], [8.765, 9.121, 10.492], [3.98, 1.221, 5.924], [5.26, 0.381, 6.495], [0.76, 6.857, 7.568], [5.217, 0.581, 8.096], [10.128, 4.132, 6.006], [8.543, 2.496, 7.229], [6.962, 6.324, 8.048], [1.515, 7.2, 6.162], [6.756, 0.891, 6.09], [4.861, 9.972, 9.204], [0.826, 6.394, 11.27], [8.722, 5.664, 12.396], [1.36, 8.498, 15.754], [9.312, 0.175, 5.928], [3.52, 2.246, 11.906], [4.945, 7.05, 11.398], [1.408, 5.638, 12.511], [3.102, 7.544, 6.376], [6.532, 9.067, 16.507], [8.319, 1.039, 11.496], [2.653, 10.189, 12.396], [6.263, 9.403, 9.874], [8.822, 2.922, 13.801], [1.589, 10.247, 10.007], [10.428, 1.687, 9.332], [6.45, 5.633, 9.438], [6.084, 1.536, 13.714], [1.259, 4.335, 5.967], [4.125, 8.691, 8.511], [1.452, 5.818, 9.861], [7.865, 5.227, 7.183], [2.407, 1.551, 6.243], [8.711, 3.972, 15.057], [7.843, 4.711, 16.206], [0.943, 5.465, 8.39], [9.067, 4.085, 7.262], [7.774, 9.163, 9.227], [8.122, 9.323, 13.046], [0.387, 9.993, 7.792], [8.9, 10.103, 11.852], [7.657, 1.772, 13.986], [1.448, 0.438, 5.547], [7.181, 6.004, 11.938], [5.59, 3.014, 13.304], [7.754, 7.709, 8.481], [8.691, 3.954, 12.48], [8.077, 10.421, 8.247], [5.852, 5.812, 10.966], [4.313, 3.592, 12.429], [0.643, 8.482, 5.61], [5.111, 9.277, 6.171], [0.287, 9.986, 6.169], [4.492, 8.036, 7.054], [2.027, 2.975, 5.509], [0.948, 0.635, 8.794], [1.867, 4.512, 7.47], [8.701, 4.459, 17.59], [8.578, 9.782, 21.823], [8.774, 2.741, 19.689], [4.697, 9.775, 23.309], [3.559, 2.628, 19.609], [10.278, 1.066, 19.25], [8.824, 9.843, 19.728], [0.141, 9.293, 15.123], [2.312, 9.866, 18.11], [2.335, 2.679, 15.797], [10.121, 7.96, 19.172], [0.743, 1.02, 22.92], [5.624, 7.069, 16.295], [7.462, 1.033, 21.54], [6.071, 2.982, 19.314], [1.2, 0.989, 17.649], [5.994, 1.028, 22.934], [4.736, 9.937, 15.973], [3.335, 6.266, 21.829], [6.155, 9.556, 19.31], [1.888, 9.768, 23.348], [4.312, 5.906, 15.634], [4.697, 6.27, 23.311], [8.883, 6.316, 19.719], [1.889, 6.265, 23.348], [2.598, 9.658, 15.78], [7.142, 6.282, 23.362], [1.892, 2.767, 23.347], [3.607, 9.729, 19.704], [4.747, 4.526, 21.346], [0.745, 8.019, 22.925], [4.743, 1.023, 21.348], [0.744, 4.518, 22.924], [4.838, 4.613, 19.205], [4.119, 8.318, 17.452], [4.7, 2.778, 23.303], [0.836, 6.352, 19.159], [2.145, 2.905, 17.78], [10.182, 4.713, 19.123], [3.672, 6.292, 19.716], [4.975, 1.064, 19.229], [3.716, 4.263, 17.66], [4.926, 7.982, 19.307], [9.99, 1.032, 21.336], [6.58, 3.738, 16.546], [9.994, 8.027, 21.341], [4.747, 8.018, 21.351], [9.947, 9.782, 23.294], [5.994, 4.528, 22.936], [8.58, 6.282, 21.829], [10.299, 2.366, 13.879], [7.465, 8.03, 21.543], [7.143, 2.779, 23.356], [7.14, 9.779, 23.353], [0.843, 9.76, 19.491], [7.598, 2.635, 18.061], [8.968, 8.349, 17.554], [2.216, 1.018, 21.532], [9.948, 6.276, 23.302], [6.414, 1.024, 17.77], [8.578, 2.782, 21.825], [3.333, 9.769, 21.83], [5.321, 1.118, 15.07], [7.728, 9.86, 18.013], [1.214, 8.294, 17.409], [9.992, 4.53, 21.34], [2.22, 8.017, 21.539], [7.465, 4.535, 21.545], [2.216, 4.518, 21.534], [0.756, 2.866, 19.362], [9.95, 2.778, 23.296], [5.996, 8.025, 22.938], [3.333, 2.77, 21.826], [8.752, 8.127, 14.956], [2.409, 6.238, 17.467], [5.016, 8.432, 14.617], [6.129, 8.682, 12.375], [3.347, 6.807, 13.41], [8.937, 1.056, 17.668], [9.066, 2.747, 10.459], [4.428, 3.628, 15.504], [5.336, 0.472, 12.631], [5.788, 6.35, 18.316], [3.475, 4.37, 13.508], [0.943, 4.461, 17.387], [3.874, 0.676, 17.566], [0.945, 4.578, 14.609], [7.402, 6.215, 15.844], [1.011, 0.943, 15.084]]}, "run_times": ["melt and quench of 2 cells with the learned potential PET-MAD, 64 runs (160 atoms): 1,913 to 5,039 s each on 4 vCPUs (AMD EPYC, Intel Xeon).", "r²SCAN relaxation, 128 runs (160 atoms): 140 to 830 s each on 16 vCPUs (AMD EPYC, Intel Xeon).", "HSE06 single point, 4 runs (160 atoms): 437 to 638 s each on 16 vCPUs (AMD EPYC)."]}